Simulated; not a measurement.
{"formula": "LiAgTeCl6", "space_group": "P-31c", "property": "effective masses", "method": {"name": "r²SCAN+rVV10 without spin–orbit coupling or phonons, as the bare bands' conductivity masses, averaged over each edge's carriers at 300 K", "program": "The DFT code and BoltzTraP2 26.3.1", "known_error": "In our tests against HSE06 with spin–orbit coupling, r²SCAN's mean masses were 8% off for the electrons of 12 semiconductors and 13% off for the holes of nine, which were mostly too light."}, "notes": ["A carrier's mass is the harmonic mean over directions.", "The distance to the next band is the least at one k-point, among the states within 0.1 eV of the edge.", "Spin–orbit coupling on its heavy atoms can change the masses markedly.", "Coordinates of k are in the reciprocal axes of the conventional cell.", "The remaining notes are on the crystal's structure and ground state.", "r²SCAN+rVV10 puts Cu's and Ag's filled d levels too high, so such a compound's gap is typically 1 to 2 eV too narrow, and can close.", "With spin–orbit coupling a gap in r²SCAN+rVV10 is usually too narrow, so it needn't be nearer the real one than the gap without."], "structure": {"cell": {"a": 6.435, "c": 11.926}, "sites": [["Li", "2c", "1/3", "2/3", 0.25], ["Ag", "2b", 0, 0, 0], ["Te", "2d", "2/3", "1/3", 0.25], ["Cl", "12i", -0.0023, 0.348, 0.628]], "relaxed_in": "r²SCAN+rVV10", "starting_structure": "a calculated one from the Alexandria database"}, "values": {"electron_mass_mₑ": 1.2, "electron_masses_by_direction_mₑ": {"in the ab plane": 1.8, "along c": 0.67}, "electron_density_of_states_mass_mₑ": 1.9, "effective_density_of_conduction_states_at_300_K_per_cm3": 6.6e+19, "conduction_bottom_at": "near k = (0.33, 0.33, 0.35)", "distance_to_the_next_conduction_band_eV": 0.24, "hole_mass_mₑ": 1.7, "hole_masses_by_direction_mₑ": {"in the ab plane": 2.0, "along c": 1.4}, "hole_density_of_states_mass_mₑ": 3.5, "effective_density_of_valence_states_at_300_K_per_cm3": 1.7e+20, "valence_top_at": "M", "distance_to_the_next_valence_band_eV": 0.17}, "ground_state": {"method": "r²SCAN+rVV10", "program": "dft", "energy_above_hull_meV_per_atom": 13, "magnetic_order": "none"}, "run_times": {"this_property": ["r²SCAN+rVV10 single point with band energies, 6 runs (18 atoms, 32 k-points): from 9 s (bands at 24 k-points) to 43 s (bands at 320 k-points) on 16 vCPUs (Intel Xeon), summing to 2.4 min.", "r²SCAN+rVV10 single point with band energies (18 atoms, 32 k-points, bands at 1 k-point): 17 s on 4 vCPUs (Intel Xeon).", "BoltzTraP2, band interpolation and Boltzmann transport (18 atoms, 8 bands, 429 irreducible k-points): 13 s on 4 vCPUs (Intel Xeon).", "Together these used 40 vCPU-minutes."]}}